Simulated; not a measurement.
{"formula": "Cs6GaSb3", "space_group": "P2_1/m", "property": "Mössbauer parameters", "of": {"nucleus": "121Sb"}, "method": {"name": "r²SCAN+rVV10", "program": "dft", "known_error": "In our tests its isomer shifts missed 16 measured ones by 0.5 mm/s on average, and its quadrupole couplings missed 83 measured ones of various elements, three of them Sb's, by 10% in the median."}, "notes": ["The parameters are for atoms at rest. Velocities are for the γ ray of 37.13 keV. The coupling is eQVzz, for the ground level's tabulated quadrupole moment Q of −543 mb (Stone, IAEA, INDC(NDS)-0833, 2021). A site's number counts its element's sites in the structure's order.", "The isomer shift is against InSb, from the density at the nucleus by a straight line that is fitted to the measured shifts of 16 sites. In our tests that line put InSb itself at +0.47 mm/s, and not at zero. How well it ranks similar crystals hasn't been tested.", "Spin–orbit coupling is left out, which can move the gradients at and beside Sb. In our tests it moved some heavy elements' by next to nothing, and Bi's in Bi₂Se₃ by over half.", "Where the asymmetry is near 1, the signs and Vzz's axis say little.", "The remaining notes are on the crystal's structure and ground state.", "Without spin–orbit coupling, a narrow gap in r²SCAN+rVV10 of a compound of Sb, Te, Hg or Tl can be too wide as well as too narrow."], "structure": {"cell": {"a": 10.785, "b": 6.456, "c": 12.675, "beta": 101.21}, "sites": [["Cs", "2e", 0.0437, 0.25, 0.0789], ["Cs", "2e", 0.0522, 0.25, 0.4455], ["Cs", "2e", 0.3692, 0.25, 0.9811], ["Cs", "2e", 0.378, 0.25, 0.3253], ["Cs", "2e", 0.4018, 0.25, 0.6343], ["Cs", "2e", 0.7406, 0.25, 0.2162], ["Ga", "2e", 0.8249, 0.25, 0.7206], ["Sb", "2e", 0.0714, 0.25, 0.7675], ["Sb", "2e", 0.6901, 0.25, 0.876], ["Sb", "2e", 0.7127, 0.25, 0.5178]], "relaxed_in": "r²SCAN+rVV10", "starting_structure": "a measured one from the Crystallography Open Database"}, "values": {"sites": {"Sb1": {"isomer_shift_mm_per_s": 0.66, "quadrupole_coupling_mm_per_s": -8.15, "Vzz_1e21_V_per_m2": 18.6, "asymmetry": 0.92, "Vzz_axis": "towards a neighbouring Ga"}, "Sb2": {"isomer_shift_mm_per_s": 0.6, "quadrupole_coupling_mm_per_s": -8.08, "Vzz_1e21_V_per_m2": 18.4, "asymmetry": 0.49, "Vzz_axis": "towards a neighbouring Ga"}, "Sb3": {"isomer_shift_mm_per_s": 0.78, "quadrupole_coupling_mm_per_s": -9.4, "Vzz_1e21_V_per_m2": 21.4, "asymmetry": 0.71, "Vzz_axis": "towards a neighbouring Ga"}}, "mean_isomer_shift_mm_per_s": 0.68}, "ground_state": {"method": "r²SCAN+rVV10", "program": "dft", "energy_above_hull_meV_per_atom": 0, "magnetic_order": "none"}, "notes_on_the_results": {"notes": ["By Löwdin's projections, Sb1's valence shell holds 1.55 s and 3.76 p electrons, of which the p orbital along the axis of Vzz holds 1.09 electrons, and the two across it 1.34 each on average; Sb2's valence shell holds 1.57 s and 3.79 p electrons, of which the p orbital along the axis of Vzz holds 1.10 electrons, and the two across it 1.35 each on average; Sb3's valence shell holds 1.54 s and 3.76 p electrons, of which the p orbital along the axis of Vzz holds 1.08 electrons, and the two across it 1.34 each on average. These counts move charge from anions to cations, so they compare only between sites with like neighbours, and to about 0.03 electron. In our tests such counts followed large changes of a gradient, but not always those of about 10%. In a few test crystals an s electron was worth about −19 mm/s of shift, and a p electron +1."]}, "run_times": {"this_property": ["r²SCAN+rVV10 single point with electric field gradients (20 atoms, 50 k-points): 20 s on 16 vCPUs (AMD EPYC).", "r²SCAN+rVV10 single point (20 atoms, 50 k-points): 34 s on 16 vCPUs (AMD EPYC).", "Together these used 14 vCPU-minutes."]}}